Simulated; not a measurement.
{"formula": "Sr2Rh4GaGe3", "space_group": "P-4m2", "property": "orbital make-up of the electronic states", "method": {"name": "r²SCAN, with Löwdin's projections of the states", "program": "our DFT code", "known_error": "In our tests on 61 crystals, our DFT code and VASP agreed within 0.05 eV on a centre and 1 point on a share nine times in ten, but another choice of orbitals often changes a share by 10 to 60% of itself, and typically moves a centre by 0.1 eV, or by 0.3 for an early metal's d and 0.7 for a metal's p."}, "notes": ["Our DFT code projects the states on free atoms' orbitals, made orthogonal by Löwdin's method, and our own script averages over energy, so counts and shares are approximate.", "A shell's centre is the mean energy of the middle 80% of its filled states, over all its element's atoms, and its marks are the means around their 10% and 90% points. Its count includes its share of the bonds, so a formally empty shell has one too.", "Energies are from the Fermi level, and states are counted down to −12 eV, or −17 for Ga 4s, Ga 4p, Ge 4s and Ge 4p. A shell may have gaps between its marks, so its centre is a mean and needn't be a level. Weight in a distant band can pull a mark far out, and the centre too.", "Densities of states are of both spins, and are converged to about 5%, except beside narrow peaks and in dips. Those at the Fermi level are averaged over about 0.1 eV, so beside a steep edge they take in its tail.", "The rest of the states lies in shells that aren't named, such as most elements' outer s, or in no orbital, as between the atoms. Most metals' empty p shells aren't projected on, so their neighbours' counts and shares take in part of that weight.", "The empty d shell of Sr is projected on for the shares, and not for the counts.", "The d shell of Sr is wide enough to take in part of the neighbours' states, so its weight at the Fermi level can be too high."], "structure": {"cell": {"a": 4.267, "c": 10.274}, "sites": [["Sr", "2g", 0, 0.5, 0.2501], ["Rh", "1a", 0, 0, 0], ["Rh", "1b", 0.5, 0.5, 0], ["Rh", "2g", 0, 0.5, 0.6286], ["Ga", "1c", 0.5, 0.5, 0.5], ["Ge", "1d", 0, 0, 0.5], ["Ge", "2g", 0, 0.5, 0.8764]], "relaxed_in": "r²SCAN", "starting_structure": "a calculated one from the Alexandria database"}, "values": {"filled_shells": {"Rh 4d": {"electrons_per_atom": 8.5, "centre_eV": -2.71, "lower_mark_eV": -4.6, "upper_mark_eV": -1.3}, "Ga 4s": {"electrons_per_atom": 1.3, "centre_eV": -6.65, "lower_mark_eV": -8.8, "upper_mark_eV": -2.2}, "Ga 4p": {"electrons_per_atom": 2.1, "centre_eV": -3.3, "lower_mark_eV": -7.8, "upper_mark_eV": -0.5}, "Ge 4s": {"electrons_per_atom": 1.5, "centre_eV": -9.19, "lower_mark_eV": -10.1, "upper_mark_eV": -4.4}, "Ge 4p": {"electrons_per_atom": 2.9, "centre_eV": -3.46, "lower_mark_eV": -5.2, "upper_mark_eV": -0.8}}, "states_at_the_fermi_level_per_eV_per_atom": 0.44, "mean_states_per_eV_per_atom_in_ranges_from_the_fermi_level": {"−1.5 to 0 eV": 0.45, "−0.3 to 0 eV": 0.42, "0 to 0.3 eV": 0.45, "0 to 1.5 eV": 0.51}, "shares_at_the_fermi_level_percent": {"Rh 4d": 40, "Ge 4p": 24, "Sr 4d": 15, "Ga 4p": 9, "Ge 4s": 3, "Ga 4s": 2, "the rest": 6}, "states_at_the_fermi_level_per_eV_per_atom_of_its_element": {"Sr 4d": 0.33, "Rh 4d": 0.44, "Ga 4s": 0.073, "Ga 4p": 0.42, "Ge 4s": 0.051, "Ge 4p": 0.36}}, "ground_state": {"method": "r²SCAN", "program": "our DFT code", "energy_above_hull_meV_per_atom": 55, "magnetic_order": "none"}, "notes_on_the_results": {"notes": ["Within 1.5 eV of the Fermi level the density of states, per eV and atom and averaged over about 0.1 eV, is highest (0.72) at the lower end of that range. Within 1.5 eV of the Fermi level it is lowest (0.39) at −0.35 eV."]}, "run_times": {"this_property": ["Our DFT code, r²SCAN single point with density of states, 2 runs (10 atoms, 256 k-points, 1,792-point k-mesh for the density of states): 35 to 38 s each on 16 vCPUs (AMD EPYC).", "Of these, the runs added for the analysis of the shells (methods run: r²SCAN) used 10 vCPU-minutes.", "Of these, the runs added for the analysis of the Fermi level (methods run: r²SCAN) used 9.3 vCPU-minutes.", "A calculation may also rest on runs that weren't added for it."]}}